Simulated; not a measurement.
{"formula": "C11H16Cl2N2OPdS", "space_group": "P-1", "property": "relaxed structure and formation energy", "method": {"name": "r²SCAN+rVV10", "program": "dft", "known_error": "On molecular and organic crystals with hydrogen in our tests, none with a Hubbard U, it put 14 formation energies 0.1 eV per atom below their measured enthalpies, and made volumes 5% too small, on average. Its competing phases and elements may have used any of our builds. Put on one zero, their energies agreed within 0.13 meV per atom in nine of ten, but about one magnetic run in fifty ended in another state."}, "notes": ["The hull is built from a list of measured and predicted phases of these elements, in the same method. Most of those were relaxed by a learned potential and then loosely by DFT, which in a few left the potential's cell as it was.", "In our tests the cohesive energies of 22 transition metals missed by 0.4 eV per atom on average, and a compound carries its elements' errors in proportion.", "The formation energy leaves out zero-point energy, which matters with so much hydrogen.", "The cohesive energy is relative to free atoms, and not to free molecules.", "An organic compound can lie far above the hull and still keep, since its bonds change only over high barriers.", "The groups are judged by their atoms' distances, and leave out bonds to metals.", "A label such as N1 counts that element's sites, in the structure's order.", "Our list of phases has no other structure of this formula, so none was compared.", "In a crystal of molecules, the gap in r²SCAN+rVV10 was typically 35 to 45% narrower than by G₀W₀ in our tests."], "values": {"formation_energy_eV_per_atom": -0.186, "energy_above_hull_meV_per_atom": 242, "cohesive_energy_eV_per_atom": 4.44, "band_gap_eV": 2.34, "gap_is_direct": false, "least_direct_gap_eV": 2.37, "density_g_per_cm3": 2.0, "volume_Å3_per_atom": 9.82, "magnetic_order": "none", "covalent_groups_of_non_metals_per_formula_unit": {"C11H16N2OS": 1}, "dimensions_of_bonding": 0, "is_polar": false, "nearest_neighbours_Å": {"H–C": 1.08, "N–C": 1.32, "C–O": 1.42, "C–S": 1.81, "N–Pd": 2.11, "Pd–Cl": 2.32}, "neighbours": {"N1": "2 C at 1.32 and 1.34 Å (117° apart)", "N2": "3 C (1 at 1.49 and 2 at 1.50 Å) and 1 Pd at 2.11 Å", "H1, H2, H3, H4, H5, H6, H7, H8, H9, H10, H11, H12, H13, H14, H15 and H16": "1 C at 1.08 to 1.10 Å", "Pd": "1 N at 2.11 Å, 1 S at 2.27 Å and 2 Cl at 2.32 and 2.34 Å [PdNSCl₂ square]", "C1": "1 H at 1.09 Å, 1 N at 1.34 Å and 1 C at 1.39 Å (N–C–C 123°)", "C2": "1 N at 1.32 Å, 1 C at 1.39 Å (N–C–C 125°) and 1 S at 1.81 Å", "C3, C4 and C7": "1 H at 1.08 Å and 2 C at 1.39 Å (C–C–C 117 to 119°)", "C5": "2 H at 1.09 Å (109° apart), 1 C at 1.50 Å and 1 S at 1.81 Å (C–C–S 110°)", "C6, C8 and C9": "2 H at 1.09 to 1.10 Å (108 to 109° apart), 1 N at 1.49 to 1.50 Å and 1 C at 1.50 to 1.52 Å (N–C–C 112 to 113°)", "C10 and C11": "2 H at 1.09 to 1.10 Å (107 to 108° apart), 1 O at 1.42 Å and 1 C at 1.52 Å (O–C–C 110 to 111°)", "O": "2 C at 1.42 Å (109° apart)", "S": "2 C at 1.81 Å (101° apart) and 1 Pd at 2.27 Å", "Cl1 and Cl2": "1 Pd at 2.32 to 2.34 Å"}, "lowest_mixture_of_other_formulas": [{"formula": "NH4Cl", "space_group": "P-43m", "share_of_atoms": 0.353, "formation_energy_eV_per_atom": -0.706, "structure_is_from": "the Materials Project"}, {"formula": "C", "share_of_atoms": 0.279}, {"formula": "CH4", "space_group": "I-43m", "share_of_atoms": 0.221, "formation_energy_eV_per_atom": -0.258, "structure_is_from": "the Materials Project"}, {"formula": "H2O", "space_group": "R-3", "share_of_atoms": 0.088, "formation_energy_eV_per_atom": -1.067, "structure_is_from": "the Materials Project"}, {"formula": "PdS", "space_group": "P4_2/m", "share_of_atoms": 0.059, "formation_energy_eV_per_atom": -0.469, "structure_is_from": "the Materials Project"}], "energy_above_that_mixture_meV_per_atom": 242}, "structure": {"cell": {"a": 8.222, "b": 9.41, "c": 10.387, "alpha": 110.44, "beta": 111.89, "gamma": 97.25}, "sites": [["N", "2i", 0.0754, 0.1857, 0.1363], ["N", "2i", 0.2617, 0.3743, 0.617], ["H", "2i", 0.1238, 0.2681, -0.0094], ["H", "2i", 0.2037, 0.7725, 0.1718], ["H", "2i", 0.2142, 0.5776, 0.7447], ["H", "2i", 0.2297, 0.5767, 0.5785], ["H", "2i", 0.2843, 0.3572, 0.8177], ["H", "2i", 0.273, 0.3809, 0.4218], ["H", "2i", 0.3066, 0.1179, 0.3108], ["H", "2i", 0.3273, 0.0841, 0.4733], ["H", "2i", 0.3322, 0.9449, 0.8757], ["H", "2i", 0.3541, 0.2126, 0.7057], ["H", "2i", 0.3577, 0.5781, 0.2117], ["H", "2i", 0.4401, 0.8805, 0.1038], ["H", "2i", 0.3837, 0.5806, 0.0503], ["H", "2i", 0.4799, 0.3696, 0.5517], ["H", "2i", 0.4275, 0.3754, 0.2858], ["H", "2i", 0.5012, 0.7701, 0.8224], ["Pd", "2i", 0.0177, 0.7538, 0.4835], ["C", "2i", 0.0175, 0.2201, 0.0151], ["C", "2i", 0.0503, 0.8716, 0.83], ["C", "2i", 0.166, 0.8026, 0.075], ["C", "2i", 0.2379, 0.899, 0.9117], ["C", "2i", 0.2711, 0.1482, 0.4061], ["C", "2i", 0.2891, 0.5492, 0.6767], ["C", "2i", 0.2956, 0.8622, 0.0365], ["C", "2i", 0.3299, 0.3252, 0.4978], ["C", "2i", 0.36, 0.3378, 0.7496], ["C", "2i", 0.4426, 0.5565, 0.1507], ["C", "2i", 0.4898, 0.644, 0.777], ["O", "2i", 0.4354, 0.3933, 0.0957], ["S", "2i", 0.0248, 0.0706, 0.3263], ["Cl", "2i", 0.0638, 0.5841, 0.2827], ["Cl", "2i", 0.3238, 0.8995, 0.6011]], "relaxed_in": "r²SCAN+rVV10", "before_relaxation": {"source": "a measured one from the Crystallography Open Database", "space_group": "P-1", "cell": {"a": 8.246, "b": 9.628, "c": 10.664, "alpha": 110.87, "beta": 110.37, "gamma": 97.38}, "sites": [["N", "2i", 0.0872, 0.1932, 0.153], ["N", "2i", 0.2465, 0.3611, 0.6084], ["H", "2i", 0.1249, 0.2824, 0.0203], ["H", "2i", 0.1708, 0.7592, 0.1271], ["H", "2i", 0.2076, 0.5599, 0.7256], ["H", "2i", 0.2319, 0.5588, 0.586], ["H", "2i", 0.2696, 0.3422, 0.799], ["H", "2i", 0.2868, 0.3629, 0.4321], ["H", "2i", 0.3024, 0.1153, 0.3282], ["H", "2i", 0.3114, 0.0897, 0.4676], ["H", "2i", 0.3164, 0.9557, 0.8909], ["H", "2i", 0.3342, 0.2171, 0.7026], ["H", "2i", 0.3989, 0.6018, 0.22], ["H", "2i", 0.401, 0.8884, 0.0943], ["H", "2i", 0.4227, 0.6011, 0.08], ["H", "2i", 0.4531, 0.3458, 0.5479], ["H", "2i", 0.4593, 0.3997, 0.2937], ["H", "2i", 0.4813, 0.7332, 0.8001], ["Pd", "2i", 0.031, 0.7621, 0.4922], ["C", "2i", 0.0358, 0.2345, 0.0384], ["C", "2i", 0.0483, 0.873, 0.8271], ["C", "2i", 0.1424, 0.7918, 0.0518], ["C", "2i", 0.2304, 0.9075, 0.9117], ["C", "2i", 0.2598, 0.1401, 0.4054], ["C", "2i", 0.2769, 0.5312, 0.6682], ["C", "2i", 0.2804, 0.8664, 0.0314], ["C", "2i", 0.3223, 0.3122, 0.497], ["C", "2i", 0.3375, 0.3257, 0.7394], ["C", "2i", 0.4709, 0.5774, 0.1644], ["C", "2i", 0.471, 0.6232, 0.764], ["O", "2i", 0.4589, 0.4146, 0.113], ["S", "2i", 0.0187, 0.0672, 0.3225], ["Cl", "2i", 0.0857, 0.5998, 0.3009], ["Cl", "2i", 0.331, 0.9015, 0.6125]]}}, "measured": ["Measured at 298 K: a = 8.246 Å, b = 9.628 Å, c = 10.664 Å, α = 110.87°, β = 110.37° and γ = 97.38° (Inorganica Chimica Acta 393, 77, 2012; COD 1512708). The relaxed volume is 6.0% smaller. In the measured cell, the relaxed fractional coordinates put every atom but H within 0.25 Å of its measured place, and every H within 0.42 Å. A measured place of H is often rough, above all where it was found with X-rays, which hardly see H and put it too near the atom that it is bonded to."], "notes_on_the_results": {"notes": ["DFT reaches this structure both by itself and after a learned potential has taken the relaxation's first steps. No distortion of lower symmetry was looked for, except any that an order of spins or orbitals brings, so the crystal may be unstable against one.", "Its volume ends 6% smaller than in the measured structure from which it began. The calculation leaves out thermal and zero-point expansion.", "The strongest bonds, judged by their lengths, form separate PdC₁₁ON₂H₁₆SCl₂ groups, and the shortest contact between those is H–H at 2.22 Å. Between atoms other than H it is C–O at 3.23 Å.", "The formation energy is relative to N₂ molecules, H₂ molecules, fcc Pd (ferromagnetic in r²SCAN+rVV10, unlike the real metal; the moments lower that metal by about 10 meV per Pd atom), graphite, O₂ molecules, orthorhombic S₈ and Cl₂ molecules.", "No moments survive from a start with parallel spins.", "The band gap is indirect, from the zone-boundary point k = (0.5, 0, −0.5) to Γ. The least direct gap lies at a point near k = (0.22, 0.08, −0.5). Here k is in the reciprocal axes of the conventional cell."]}, "run_times": {"relaxation_and_ground_state": ["The learned potential PET-MAD, first guess at the structure, which DFT may not use (68 atoms): 58 s on 4 vCPUs (AMD EPYC).", "r²SCAN+rVV10 single point, 2 runs (68 atoms, 18 k-points, spin-polarised): 26 to 27 s each on 16 vCPUs (Intel Xeon).", "r²SCAN+rVV10 relaxation, 4 runs (68 atoms): from 19 s (18 k-points, 2 steps) to 92 s (18 k-points, 17 steps) on 16 vCPUs (Intel Xeon), summing to 3.4 min.", "r²SCAN+rVV10 single point with band energies, 2 runs (68 atoms, 18 k-points): 45 s (bands at 77 k-points) and 91 s (bands at 51 k-points) on 16 vCPUs (Intel Xeon).", "Together these used 1.8 vCPU-hours."]}}